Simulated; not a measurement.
{"formula": "Y3Zn3Ge2", "space_group": "Cmcm", "property": "orbital make-up of the electronic states", "method": {"name": "r²SCAN, with Löwdin's projections of the states", "program": "our DFT code", "known_error": "In our tests on 61 crystals, our DFT code and VASP agreed within 0.05 eV on a centre and 1 point on a share nine times in ten, but another choice of orbitals often changes a share by 10 to 60% of itself, and typically moves a centre by 0.1 eV, or by 0.3 for an early metal's d and 0.7 for a metal's p."}, "notes": ["Our DFT code projects the states on free atoms' orbitals, made orthogonal by Löwdin's method, and our own script averages over energy, so counts and shares are approximate.", "A shell's centre is the mean energy of the middle 80% of its filled states, over all its element's atoms, and its marks are the means around their 10% and 90% points. Its count includes its share of the bonds, so a formally empty shell has one too.", "In our tests against measurement (in arXiv:1505.05245 and arXiv:2007.11150), r²SCAN put the d states of Zn and Cd 1.6 to 3.2 eV too high.", "Energies are from the Fermi level, and states are counted down to −17 eV. A shell may have gaps between its marks, so its centre is a mean and needn't be a level. Weight in a distant band can pull a mark far out, and the centre too.", "Densities of states are of both spins, and are converged to about 5%, except beside narrow peaks and in dips. Those at the Fermi level are averaged over about 0.1 eV, so beside a steep edge they take in its tail.", "The rest of the states lies in shells that aren't named, such as most elements' outer s, or in no orbital, as between the atoms. Most metals' empty p shells aren't projected on, so their neighbours' counts and shares take in part of that weight.", "The d shell of Y is wide enough to take in part of the neighbours' states, so its weight in the filled states and at the Fermi level can be too high."], "structure": {"cell": {"a": 4.073, "b": 10.934, "c": 15.342}, "sites": [["Y", "4c", 0, 0.079, 0.25], ["Y", "8f", 0, 0.3599, 0.0924], ["Zn", "4c", 0, 0.8073, 0.25], ["Zn", "8f", 0, 0.0708, 0.0566], ["Ge", "8f", 0, 0.3413, 0.6174]], "relaxed_in": "r²SCAN", "starting_structure": "a guess, made by putting other elements into a known structure and scaling its cell"}, "values": {"filled_shells": {"Y 4d": {"electrons_per_atom": 2.3, "centre_eV": -2.01, "lower_mark_eV": -6.7, "upper_mark_eV": -0.3}, "Zn 3d": {"electrons_per_atom": 9.9, "centre_eV": -7.44, "lower_mark_eV": -8.0, "upper_mark_eV": -7.1}, "Ge 4s": {"electrons_per_atom": 1.5, "centre_eV": -8.91, "lower_mark_eV": -10.1, "upper_mark_eV": -4.3}, "Ge 4p": {"electrons_per_atom": 3.6, "centre_eV": -2.65, "lower_mark_eV": -5.8, "upper_mark_eV": -1.1}}, "states_at_the_fermi_level_per_eV_per_atom": 0.43, "mean_states_per_eV_per_atom_in_ranges_from_the_fermi_level": {"−1.5 to 0 eV": 0.54, "−0.3 to 0 eV": 0.4, "0 to 0.3 eV": 0.55, "0 to 1.5 eV": 0.42}, "shares_at_the_fermi_level_percent": {"Y 4d": 76, "Ge 4p": 6, "Zn 3d": 1, "the rest": 16}, "states_at_the_fermi_level_per_eV_per_atom_of_its_element": {"Y 4d": 0.89, "Zn 3d": 0.013, "Ge 4s": 0.006, "Ge 4p": 0.11}}, "ground_state": {"method": "r²SCAN", "program": "our DFT code", "energy_above_hull_meV_per_atom": 64, "magnetic_order": "none"}, "notes_on_the_results": {"notes": ["Within 1.5 eV of the Fermi level the density of states, per eV and atom and averaged over about 0.1 eV, is highest (0.70) at −1.35 eV. It stays above half of that from −2.93 to +1.28 eV, which reaches beyond those 1.5 eV. Within 1.5 eV of the Fermi level it is lowest (0.24) at the upper end of that range."]}, "run_times": {"this_property": ["Our DFT code, r²SCAN single point with density of states (16 atoms, 243 k-points, 1,445-point k-mesh for the density of states): 46 s on 16 vCPUs (AMD EPYC)."]}}